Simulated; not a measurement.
{"formula": "Ba3Bi2PuO9", "space_group": "P-3m1", "property": "magnetic ground state among collinear orders", "method": {"name": "r²SCAN", "program": "dft", "known_error": "On compounds of Ce, Yb and the actinides in our tests, it told rightly whether a magnet has a net moment or is an antiferromagnet in 29 of 41, and gave moments to 30 of 43 that have no magnetic order."}, "notes": ["The moments are spins alone, and a site's is that within a sphere whose radius is about 0.4 of its atom's shortest bond.", "A label such as O2 counts that element's sites, in the structure's order.", "The values with spin–orbit coupling rest on a further run, with no atom moved and the spins started along c. All the others leave it out. A small change in an actinide's spin doesn't show that the coupling matters little.", "A partly filled 5f shell has several states in r²SCAN, and a calculation can end in one that is up to 0.1 eV per atom above the lowest, with another gap and another ranking of the magnetic orders.", "The moments on plutonium are the spins alone, without the orbital moment, which opposes the spin and is usually as large or larger. The real moments on plutonium, and their order, may be quite different, or they may vanish.", "The fillings of the 5f orbitals in these states weren't compared, so some of the difference between them may not be a coupling of the spins.", "r²SCAN puts the filled 5f levels of plutonium too high and the empty ones too low, so the real gap may be much wider than r²SCAN's, as it was by 1.5 to 2 eV in our tests of three dioxides.", "The ground state's two gaps alone don't show whether spin–orbit coupling has inverted the bands."], "caution": "Some of these results are doubtful; see the notes after them.", "structure": {"cell": {"a": 6.265, "c": 7.643}, "sites": [["Ba", "1a", 0, 0, 0], ["Ba", "2d", "1/3", "2/3", 0.3183], ["Bi", "2d", "1/3", "2/3", 0.8337], ["Pu", "1b", 0, 0, 0.5], ["O", "3e", 0.5, 0, 0], ["O", "6i", 0.154, 0.846, 0.6601]], "relaxed_in": "r²SCAN", "starting_structure": "a calculated one from the Alexandria database"}, "values": {"magnetic_order": "antiferromagnetic", "kind_of_order_is_decided_in_this_method": true, "net_moment_μB_per_formula_unit": 0.0, "site_moments_μB": {"Pu": [2.26, -2.26], "O2": [0.07, -0.07]}, "with_spin_orbit": {"sizes_of_spin_moments_μB": {"Pu": 2.02}}, "without_it_on_the_same_k_points": {"sizes_of_spin_moments_μB": {"Pu": 2.25}}, "list_of_orders": [{"order": "the ground state's order (spins opposed in 2/3 of the Pu–Pu pairs at 6.27 Å and none at 7.65 Å)", "energy_meV_per_magnetic_atom": -26}, {"order": "spins opposed in 2/3 of the Pu–Pu pairs at 6.27 Å and all at 7.65 Å", "energy_meV_per_magnetic_atom": -22}, {"order": "spins opposed in none of the Pu–Pu pairs at 6.27 Å and all at 7.65 Å", "energy_meV_per_magnetic_atom": -16.1}, {"order": "parallel spins", "energy_meV_per_magnetic_atom": 0}]}, "ground_state": {"method": "r²SCAN", "program": "dft", "energy_above_hull_meV_per_atom": 56}, "notes_on_the_results": {"notes": ["By their coarse meshes of k-points, the list's energies can be several meV off.", "Spins are opposed in 2/3 of the Pu–Pu pairs at 6.27 Å and in none at 7.64 Å. The spins form alternating (100) layers, 5.4 Å apart. With its spins parallel, the net moment is 2.00 μB per formula unit, which counts the spin outside the spheres too.", "This is the lowest state found from five collinear starts. The list's distances and energies, per Pu, are from rougher runs with fewer k-points, on the structure relaxed from parallel spins. With the two compared states relaxed and with the full k-points, this state lies 28 meV per Pu below parallel spins. The list leaves out the state without moments, which lies at +397."]}}